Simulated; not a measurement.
{"formula": "SrPdPt", "space_group": "Imma", "property": "surface energy and work function", "of": {"face": "(0 1 1)", "terminations": ["Pd, with Sr at 0.58 Å beneath it as cut", "Sr, with PdPt2 at 1.70 Å beneath it as cut"]}, "method": {"name": "r²SCAN on a slab", "program": "dft", "known_error": "In our r²SCAN tests, work functions were 0.2 eV too low on average and up to 0.7 (37 faces of 16 crystals), and five elements' mean surface energies within 21% of measurement; compounds' are untested."}, "notes": ["The surface stress is rough: in our test on one face of a metal, it went from 0.8 to 1.9 N/m with the mesh and the thickness.", "The cut breaks 18.9 Sr–Pd (3.23 to 3.27 Å), 15.1 Sr–Pt (3.26 Å), 11.3 Sr–Sr (3.39 to 3.40 Å), 7.6 Pd–Pt (2.77 Å) and 3.8 Pd–Pd (2.78 Å) bonds per nm², for the two new faces together.", "The slab's two sides differ, so its energy and stress are their means, and any pair of numbers is in the order of the terminations.", "The slab is bare and stoichiometric. A learned potential (PET-OMat) chose its cut and starting positions, from which r²SCAN relaxed it, with its middle held. A reconstruction may have been missed, and no other thickness was tried.", "The values leave out spin–orbit coupling."], "structure": {"cell": {"a": 5.504, "b": 5.566, "c": 7.85}, "sites": [["Sr", "4e", 0, 0.25, 0.6232], ["Pd", "4a", 0, 0, 0], ["Pt", "4c", 0.25, 0.25, 0.25]], "relaxed_in": "r²SCAN", "starting_structure": "a calculated one from the Open Quantum Materials Database", "slab": {"atoms": 18, "thickness_A": 13.6, "surface_cell": {"a": 5.5, "b": 5.54, "gamma": 60.2}}}, "values": {"mean_surface_energy_J_per_m2": 1.09, "work_function_eV": [2.95, 2.04], "mean_tensile_surface_stress_averaged_over_directions_N_per_m": 2.6, "outer_atoms_move_out_from_slab_middle_A": [{"Pd": -0.13}, {"Sr": -0.06}]}, "ground_state": {"method": "r²SCAN", "program": "dft", "energy_above_hull_meV_per_atom": 0, "magnetic_order": "none"}, "notes_on_the_results": {"notes": ["Another cut of this face gives 1.06 J/m²."]}, "run_times": {"this_property": ["The learned potential PET-OMat, first guess at the structure, which DFT may not use (6 atoms): 8 s on 4 vCPUs (AMD EPYC).", "The learned potential PET-OMat, screening and relaxations of candidate slabs, 3 runs (at most 112 atoms): from 43 s (1 face) to 2.2 min (12 faces) on 16 vCPUs, summing to 3.7 min.", "r²SCAN relaxation in a fixed cell, 7 runs (cell with vacuum): from 21 s (18 atoms, 49 k-points, 5 steps) to 1.9 min (36 atoms, 28 k-points, 5 steps) on 16 vCPUs, summing to 7.1 min.", "r²SCAN single point, 12 runs: from 23 s (18 atoms, 100 k-points, cell with vacuum) to 2.7 min (36 atoms, 60 k-points, cell with vacuum) on 16 vCPUs, summing to 14 min.", "r²SCAN single point, 2 runs (6 atoms, 1,500 k-points): 23 s to 2.0 min each on 4 vCPUs.", "Together these used 6.7 vCPU-hours.", "These runs were for 7 cuts of its faces together."]}}